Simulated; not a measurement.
{"step": "CH3NH* → CH3* + NH*", "face": "C49-TiSi₂(021)", "about": "Part of a network of reactions for the thermal atomic layer deposition of TiSi2 on itself. The slab was cut from the crystal at rev-vdW-DF2's lattice (a = 3.537, b = 13.585, c = 3.572 Å), and is 8.6 Å thick, with its lowest 56% of atoms held and Si outermost. In rev-vdW-DF2 it had the lowest surface energy, by only 0.1%, of 34 endings of 9 low-index faces that aren't polar, each in its smallest cell, at chemical potentials midway between those of the film's equilibria with its two neighbouring solids. In rev-vdW-DF2's tests of this slab with Cl, CO and an adatom, a finer k-mesh than the energies' moved an energy of adsorption by up to 0.010 eV (0.7%), a wider cell (where the site was the same) by 0.01 eV (0.8%), and more held layers by 0.04 eV (3.3%), where the percentages are of those energies' mean size. By rev-vdW-DF2's static energies this ending would take up more Si even at the film's Si-poor limit, so a lone fragment here binds to a face that would probably be partly covered. The solid TiSi2 of a cycle's reactions is the usual form, against which this one's static energy is -0.015 eV an atom in rev-vdW-DF2. The film is taken to be this form of the crystal, though it may grow in another, or be amorphous.", "method": "Plane-wave PAW DFT in our DFT code. rev-vdW-DF2 made the structures and vibrations, from starts that learned potentials proposed, and r²SCAN+rVV10, optB88-vdW and RPBE are single points on those structures. optB88-vdW is close kin to rev-vdW-DF2, so their agreement shows little, and RPBE has no dispersion, so it binds large fragments too weakly. A star marks what is adsorbed. Each fragment is alone in its cell on a clean face, where a film that grows is crowded and rough. Energies are electronic, with no zero-point energy unless they say so. The slab is Ti30Si60, with its lowest 50 atoms held, in a cell of 1.36 nm² by 25 Å, with a dipole correction. Its k-mesh is 2×2 shifted for structures and 3×3 for energies, which are extrapolated from a Gaussian smearing of 0.2 eV. Each energy had a search for lower electronic states. rev-vdW-DF2's also tested for a magnet, and the other methods have spin only where it found one. Wavenumbers are with the slab held still, so by the reduced mass the stretch of a bond to one of its atoms is too low, by up to about half where that atom is much the lighter. Reactants and products are each at their lowest found, and apart, from runs that aren't among those timed here. Atoms count as bonded within 1.22 times the sum of their covalent radii plus 0.1 Å, and hollows of different stacking aren't told apart.", "search": "The learned potential PET-MAD began 18 scans and 40 guesses with the bonds half made, and refined the lowest, which it also tried at 24 other places. Another learned potential climbed from 32 copies of the lowest tops. DFT tried 3 of the lowest paths, and a lower one may exist. Moves between sites and conformers are taken to be faster than the step. One calculator jumped between all these structures, which is the likely cause of any warning on its trajectory's energy.", "known_errors": ["Against 15 barriers of small molecules on Ru, Rh, Ir and NiAl, derived from measurements (three are those of functionals that match molecular beams, one of them RPBE), the mean absolute error was 0.41 eV (46% of the mean size) in rev-vdW-DF2, 0.50 (55%) in r²SCAN+rVV10, 0.35 (39%) in optB88-vdW and 0.16 (18%) in RPBE. On average rev-vdW-DF2 put the 7 from the gas 0.56 eV (77%) too low, the 5 splittings on the surface 0.29 eV (31%) too low and the 3 recombinations 0.28 eV (22%) too high. In rev-vdW-DF2, 29 differences between them of over 0.2 eV (0.87 on average) were 58% off, and 86% had the right sign. So rev-vdW-DF2 missed our pass mark (0.2 eV and 25%, with differences under 50% off and 85% right in sign). RPBE met it. Trends between faces are barely tested. No measured case had a halogen, a precursor or a large ligand, or was on Mo or a silicide.", "A random 162 steps were searched again on PET-MAD alone, about three times as hard and from another seed. In rev-vdW-DF2 its top was over 0.1 eV lower (about 14% of a typical barrier) in 24, and that much higher in 11. Only 10 of the lower ones were converged saddles that lead to the products, and those were at most 0.5 eV lower.", "As a test of the program alone, VASP made r²SCAN+rVV10 single points on the same structures for 1099 steps of smaller fragments without spin. Its barriers differed from our DFT code's by a mean 0.004 eV (0.6% of their mean size), and by at most 0.03."], "outcome": "The top is a saddle that was converged on DFT's forces, with a negative curvature along its mode. DFT relaxations from its two sides gave the structures before and after it. Those could stop at 0.05 eV/Å, so either may be a shelf and no true minimum.", "top_above_the_reactants_eV": {"rev-vdW-DF2": 2.25, "r²SCAN+rVV10": 2.46, "optB88-vdW": 2.24, "RPBE": 2.27, "range": "0.22 eV, 10% of their mean size (0.22 eV without RPBE)"}, "reaction_energy_eV": {"rev-vdW-DF2": -0.63, "r²SCAN+rVV10": -0.68, "optB88-vdW": -0.65, "RPBE": -0.47, "range": "0.21 eV, 35% of their mean size (0.05 eV without RPBE)", "signs": "agree"}, "rates": {"about": "By transition-state theory, at kT/h over the highest in free energy of the top and the two sides, with no tunnelling, diffusion or count of equivalent paths. Where two fragments meet, a constant is per site, and is to be multiplied by both coverages. The adsorbate's atoms vibrate harmonically on a rigid slab, with imaginary modes and those under 50 cm⁻¹ raised to that, which understates the entropy of what is loosely bound.", "°C": [200, 300, 400], "forward": {"rev-vdW-DF2_zero_point_change_to_the_top_eV": -0.16, "rev-vdW-DF2_prefactor_over_the_top_at_300_°C_per_s": "2.6e+13", "log10_rate_constant_per_s": {"rev-vdW-DF2": [-9.0, -5.0, -2.2], "r²SCAN+rVV10": [-11.2, -6.8, -3.7], "optB88-vdW": [-8.9, -4.9, -2.1], "RPBE": [-9.2, -5.2, -2.3], "range": [2.3, 1.9, 1.6], "range_without_RPBE": [2.3, 1.9, 1.6]}}, "backward": {"rev-vdW-DF2_zero_point_change_to_the_top_eV": -0.04, "rev-vdW-DF2_prefactor_over_the_top_at_300_°C_per_s": "3.0e+13", "log10_rate_constant_per_s": {"rev-vdW-DF2": [-16.9, -11.6, -7.8], "r²SCAN+rVV10": [-19.7, -13.8, -9.7], "optB88-vdW": [-17.0, -11.6, -7.8], "RPBE": [-15.5, -10.4, -6.8], "range": [4.2, 3.4, 2.9], "range_without_RPBE": [2.8, 2.2, 1.9]}}}, "in_rev-vdW-DF2": {"apart": {"CH3NH*": "N to 1 Si and 1 Ti", "CH3*": "C to 1 Si; H to 1 Ti", "NH*": "N to 1 Si and 2 Ti"}, "along_the_path": {"before": {"eV_against_the_top_on_the_structures_mesh": -1.62, "parting_C1–N5_Å": 1.49, "bonded": "N to 1 Si and 1 Ti"}, "top": {"eV_against_the_top_on_the_structures_mesh": 0.0, "parting_C1–N5_Å": 2.04, "bonded": "C to 1 Si; N to 1 Si and 2 Ti"}, "after": {"eV_against_the_top_on_the_structures_mesh": -2.77, "parting_C1–N5_Å": 2.9, "bonded": "C to 1 Si; N to 1 Si and 2 Ti"}}, "at_the_top": {"bonds_to_the_slab_Å": {"C1–Si(s)": [2.36], "N5–Si(s)": [1.79], "N5–Ti(s)": [2.12, 2.44]}, "own_bonds_Å": {"C1–H2": 1.09, "C1–H3": 1.09, "C1–H4": 1.09, "N5–H6": 1.03}, "bader_charge_e": -1.02, "bader_charges_e": {"C1": -0.1, "H2": 0.07, "H3": 0.06, "H4": 0.07, "N5": -1.49, "H6": 0.38}, "work_function_eV": {"clean": 4.95, "with_it": 4.48}, "d_band_centre_of_the_bonded_atoms_when_clean_eV": 1.01, "largest_move_of_a_slab_atom_Å": 0.3, "wavenumbers_cm-1": "647i 100 109 153 237 367 549 703 730 771 842 1098 1358 1398 2975 3106 3115 3202", "structure_Å": "C1 0.00 0.00 2.27; H2 -0.37 -0.94 2.67; H3 -0.52 0.88 2.65; H4 1.09 0.06 2.29; N5 -0.79 -0.58 0.48; H6 -1.71 -0.72 0.94; Si(s) 0.19 0.87 0.08; Ti(s) 0.19 -1.76 -0.97; Ti(s) -2.36 0.49 -1.05"}}, "run_times": ["a search for a fragment's poses with the learned potential PET-MAD (96 atoms): 190 s on 16 vCPUs (AMD EPYC).", "a search for a step's saddles with the learned potential PET-MAD (96 atoms): 943 s on 16 vCPUs (Intel Xeon).", "rev-vdW-DF2 search for a saddle and its ends in our DFT code, with the learned potential PET-MAD choosing the steps, 2 runs (96 atoms): 741 to 753 s each on 16 vCPUs (AMD EPYC).", "rev-vdW-DF2 relaxation of a slab in our DFT code (90 atoms): 52 s on 16 vCPUs (Intel Xeon).", "rev-vdW-DF2 single point on a slab in our DFT code, with a search for lower electronic states, 3 runs (90 to 96 atoms): 31 to 283 s each on 16 vCPUs (AMD EPYC, Intel Xeon).", "r²SCAN+rVV10 single point on a slab in our DFT code, with a search for lower electronic states, 2 runs (90 to 96 atoms): 119 to 511 s each on 16 vCPUs (AMD EPYC, Intel Xeon).", "optB88-vdW single point on a slab in our DFT code, with a search for lower electronic states, 2 runs (90 to 96 atoms): 33 to 70 s each on 16 vCPUs (AMD EPYC).", "RPBE single point on a slab in our DFT code, with a search for lower electronic states, 2 runs (90 to 96 atoms): 38 to 44 s each on 16 vCPUs (AMD EPYC).", "searches for saddles and their ends with a learned potential, and not DFT (96 atoms): 19 s on one shared H100.", "rev-vdW-DF2 force constants of an adsorbate by finite differences in our DFT code (96 atoms): 1,481 s on 16 vCPUs (Intel Xeon)."]}